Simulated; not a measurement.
{"formula": "C14H26N2O10", "space_group": "P1", "property": "band gap", "method": {"name": "HSE06, without phonons or spin–orbit coupling, but for the values that name the coupling", "program": "dft", "known_error": "In our tests on crystals of molecules or rare-gas atoms, HSE06's gap was 2 to 4.6 eV narrower than our G₀W₀'s and 3.8 narrower than one measured band gap, though 0.3 above one edge of absorption."}, "notes": ["Coordinates of k are in the reciprocal axes of the conventional cell."], "structure": {"cell": {"a": 5.803, "b": 7.497, "c": 10.626, "alpha": 69.17, "beta": 73.63, "gamma": 86.11}, "sites": [["C", "1a", 0, 0, 0], ["C", "1a", 0.0017, 0.9561, 0.6976], ["C", "1a", 0.188, 0.0521, 0.8592], ["C", "1a", 0.2089, 0.9341, 0.7643], ["C", "1a", 0.2173, 0.2934, 0.2377], ["C", "1a", 0.288, 0.6352, 0.1741], ["C", "1a", 0.332, 0.1024, 0.2575], ["C", "1a", 0.5228, 0.4016, 0.314], ["C", "1a", 0.5729, 0.8688, 0.3887], ["C", "1a", 0.6366, 0.2094, 0.336], ["C", "1a", 0.6797, 0.4288, 0.839], ["C", "1a", 0.6965, 0.5512, 0.6854], ["C", "1a", 0.8767, 0.4958, 0.5723], ["C", "1a", 0.88, 0.4743, 0.8926], ["H", "1a", 0.0854, 0.2947, 0.3337], ["H", "1a", 0.1065, 0.4877, 0.6739], ["H", "1a", 0.164, 0.2014, 0.8005], ["H", "1a", 0.1343, 0.3288, 0.1522], ["H", "1a", 0.2062, 0.7814, 0.8272], ["H", "1a", 0.1503, 0.6329, 0.2688], ["H", "1a", 0.1942, -0.0083, 0.2889], ["H", "1a", 0.2066, 0.6571, 0.0894], ["H", "1a", 0.3607, 0.049, 0.882], ["H", "1a", 0.3232, 0.0409, 0.4641], ["H", "1a", 0.3272, 0.4583, 0.8857], ["H", "1a", 0.3904, 0.4055, 0.409], ["H", "1a", 0.4272, 0.7446, 0.1434], ["H", "1a", 0.4333, 0.7568, 0.4286], ["H", "1a", 0.4633, 0.1009, 0.1613], ["H", "1a", 0.5592, -0.0307, 0.6978], ["H", "1a", 0.5342, 0.453, 0.109], ["H", "1a", 0.5211, 0.5456, 0.6685], ["H", "1a", 0.6726, 0.8482, 0.4649], ["H", "1a", 0.662, 0.5117, 0.2815], ["H", "1a", 0.6938, 0.8723, 0.2886], ["H", "1a", 0.699, 0.2775, 0.8475], ["H", "1a", 0.7138, 0.1736, 0.4239], ["H", "1a", 0.7365, 0.6998, 0.6688], ["H", "1a", 0.7732, 0.2083, 0.2417], ["H", "1a", 0.7878, 0.9113, 0.9204], ["O", "1a", 0.0425, -0.0082, 0.5696], ["O", "1a", 0.0375, 0.0356, 0.0962], ["O", "1a", 0.0927, 0.4965, 0.8098], ["O", "1a", 0.0995, 0.4718, 0.5819], ["O", "1a", 0.4247, -0.0115, 0.6555], ["O", "1a", 0.459, 0.4528, 0.9283], ["O", "1a", 0.7897, 0.9289, 0.7814], ["O", "1a", 0.7941, 0.9194, 0.0156], ["O", "1a", 0.8226, 0.4802, 0.4738], ["O", "1a", 0.8319, 0.482, 0.0117], ["N", "1a", 0.4003, 0.4465, 0.2011], ["N", "1a", 0.4567, 0.0554, 0.3694]], "relaxed_in": "r²SCAN+rVV10", "starting_structure": "a measured one from the Crystallography Open Database"}, "values": {"band_gap_eV": 6.49, "gap_type": "indirect, but nearly direct", "valence_top_at": "zone-boundary point k = (0.5, −0.5, 0)", "conduction_bottom_at": "zone-boundary point k = (0.5, 0, 0)", "least_direct_gap_eV": 6.51, "least_direct_gap_at": "zone-boundary point k = (0.5, −0.5, 0)", "band_gap_with_spin_orbit_eV": 6.49}, "ground_state": {"method": "r²SCAN+rVV10", "program": "dft", "energy_above_hull_meV_per_atom": 146, "band_gap_eV": 5.19, "magnetic_order": "none"}, "notes_on_the_results": {"notes": ["Spin–orbit coupling doesn't change the gap in r²SCAN on this structure, and so is taken not to change HSE06's.", "The remaining notes are on the crystal's structure and ground state.", "Its volume ends 7% smaller than in the measured structure from which it began. The calculation leaves out thermal and zero-point expansion."]}, "run_times": {"this_property": ["HSE06 single point with band energies (52 atoms, 18 k-points, bands at 6 k-points): 60 s on 16 vCPUs (Intel Xeon).", "r²SCAN single point, 2 runs (52 atoms): 16 s (36 k-points) and 39 s (120 k-points) on 16 vCPUs (Intel Xeon).", "r²SCAN single point with band energies, 2 runs (52 atoms, 36 k-points): 22 s (bands at 54 k-points) and 76 s (bands at 115 k-points) on 16 vCPUs.", "r²SCAN+SOC single point with band energies (52 atoms, 36 k-points, with a search for the band edges over many further k-points): 2.8 min on 16 vCPUs (Intel Xeon).", "Together these used 1.7 vCPU-hours.", "Of these, the runs added for a study of the band edges with spin–orbit coupling (methods run: r²SCAN, r²SCAN+SOC) used 85 vCPU-minutes.", "A calculation may also rest on runs that weren't added for it."]}}